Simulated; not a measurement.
{"formula": "Be2(BO3)(OH)", "space_group": "Pbca", "property": "relaxed structure and ground state", "method": {"name": "BLYP", "program": "dft", "in_general": "The crystal is relaxed with density functional theory in a plane-wave PAW code, using BLYP, a GGA functional, with spin. DFT starts from a learned potential's guess (PET-MAD or PET-OMat) where that lies near the starting structure, and from the starting structure too where the guess goes far. A few collinear magnetic orders are tried wherever a moment survives, and the relaxation keeps the starting symmetry unless such an order lowers it. All this is at 0 K, for perfectly ordered crystals, without zero-point energy, spin–orbit coupling, a Hubbard U or long-range dispersion forces."}, "structure": {"cell": {"a": 4.481, "b": 10.037, "c": 12.409}, "sites": [["Be", "8c", 0.2241, 0.2416, 0.0678], ["Be", "8c", 0.2381, 0.0088, 0.1885], ["H", "8c", 0.0455, 0.1763, 0.7196], ["B", "8c", 0.2266, 0.112, 0.3907], ["O", "8c", 0.0818, 0.6088, 0.1063], ["O", "8c", 0.1174, 0.6906, 0.4628], ["O", "8c", 0.1202, 0.5424, 0.3118], ["O", "8c", 0.2068, 0.1516, 0.6703]], "relaxed_in": "BLYP", "starting_structure": "a calculated one from the Materials Project", "before_relaxation": {"space_group": "Pbca", "cell": {"a": 4.431, "b": 9.731, "c": 12.124}, "sites": [["Be", "8c", 0.222, 0.2354, 0.068], ["Be", "8c", 0.2397, 0.0004, 0.1893], ["H", "8c", 0.0369, 0.1876, 0.7247], ["B", "8c", 0.2262, 0.1046, 0.3938], ["O", "8c", 0.0829, 0.5985, 0.1021], ["O", "8c", 0.118, 0.6865, 0.4662], ["O", "8c", 0.1188, 0.5357, 0.3127], ["O", "8c", 0.2042, 0.1638, 0.6757]]}}, "values": {"volume_Å3_per_atom": 8.72, "density_g_per_cm3": 2.23, "formation_energy_eV_per_atom": -2.514, "band_gap_eV": 5.78, "least_direct_gap_eV": 5.78, "magnetic_order": "none"}, "notes_on_the_results": {"notes": ["Relaxed Be₂(BO₃)(OH): space group Pbca, 64 atoms in the primitive cell, 8.72 Å³ per atom, 2.23 g/cm³", "Neighbours: Be1 and Be2 have 4 O at 1.63 to 1.69 Å [BeO₄ tetrahedron, angles 105 to 116°]. H has 1 O at 0.98 Å, and faces 1 O at 2.06 Å (O–H···O 158°). B has 3 O at 1.38 Å. O1, O2 and O3 have 1 B at 1.38 Å and 2 Be at 1.63 to 1.69 Å. O4 has 1 H at 0.98 Å and 2 Be at 1.64 and 1.66 Å (Be–O–Be 137°). The shortest Be–Be distance is 2.71 Å.", "Formation energy: −2.514 eV per atom, from hcp Be (space group P6_3/mmc), H₂ molecules, α-rhombohedral B (space group R-3m) and O₂ molecules.", "Magnetism: no moments survive from a start with parallel spins.", "Band gap (BLYP): 5.78 eV, direct, at Γ."]}, "run_times": {"this_calculation": ["The learned potential PET-MAD, first guess at the structure, which DFT may not use (64 atoms): 17 s on 4 vCPUs (AMD EPYC).", "BLYP single point, 2 runs (64 atoms): 8 s (20 k-points, spin-polarised) and 44 s (72 k-points) on 16 vCPUs.", "BLYP relaxation (64 atoms, 20 k-points, 7 steps): 12 s on 16 vCPUs (AMD EPYC).", "BLYP single point with band energies (64 atoms, 20 k-points, bands at 46 k-points): 16 s on 16 vCPUs (AMD EPYC).", "BLYP single point with band energies (64 atoms, 20 k-points, bands at 4 k-points): 38 s on 4 vCPUs (AMD EPYC).", "Together these used 25 vCPU-minutes."]}}